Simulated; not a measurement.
{"formula": "BaSn3S6", "space_group": "P2_1/m", "property": "band gap under pressure", "method": {"name": "r²SCAN+rVV10, from cells of slightly less and more volume with the shape and atoms relaxed, at 0 K", "program": "dft", "known_error": "In our tests of r²SCAN on nine mostly stiff crystals without moments, the gap's dE/d ln V was on average 1.0 eV from the measured one and its dE/dP 7 meV per GPa, though a soft crystal's error per GPa can be many times that."}, "notes": ["The slopes leave out spin–orbit coupling, which can change them."], "caution": "Some of these results are doubtful; see the notes after them.", "values": {"gap_slope_with_pressure_meV_per_GPa": -0.5, "gap_slope_with_log_volume_eV": 0.02, "least_direct_gap_slope_with_log_volume_eV": null, "hydrostatic_bulk_modulus_GPa": 50.5}, "structure": {"cell": {"a": 11.617, "b": 3.894, "c": 11.729, "beta": 112.77}, "sites": [["Ba", "2e", 0.1353, 0.25, 0.3906], ["Sn", "2e", 0.2324, 0.25, 0.7704], ["Sn", "2e", 0.471, 0.25, 0.3415], ["Sn", "2e", 0.8558, 0.25, 0.9909], ["S", "2e", 0.0384, 0.25, 0.8111], ["S", "2e", 0.2573, 0.25, 0.1775], ["S", "2e", 0.4464, 0.25, 0.7447], ["S", "2e", 0.6306, 0.25, 0.5591], ["S", "2e", 0.6751, 0.25, 0.0732], ["S", "2e", 0.8547, 0.25, 0.3921]], "relaxed_in": "r²SCAN+rVV10", "starting_structure": "a calculated one from the Alexandria database"}, "ground_state": {"method": "r²SCAN+rVV10", "program": "dft", "energy_above_hull_meV_per_atom": 64, "band_gap_eV": 0.76, "band_gap_with_spin_orbit_eV": 0.76, "magnetic_order": "none"}, "notes_on_the_results": {"notes": ["With 2% less and more volume (steps of 0.02 in ln V), and the shape and atoms relaxed, the pressure changes by +1.07 and −0.95 GPa, which is a bulk modulus of 50.5 GPa. Each 1% of volume changes a by 0.42%, b by 0.27% and c by 0.28%, and the angles too.", "The r²SCAN+rVV10 gap changes by −3 meV when squeezed and by −2 meV when stretched, so dE/d ln V is 0.02 eV and dE/dP is −0.5 meV per GPa. The two sides differ, so that slope is rough.", "The least direct gap changes by −21 meV when squeezed and by +13 meV when stretched. Those make no single slope. The squeezed side alone gives a dE/d ln V of 1.07 eV and the stretched side 0.64, and neither counts as a result.", "A slope of under 1 eV in the volume is within the method's error, so even its sign is unsure.", "The remaining notes are on the crystal's structure and ground state.", "At its size, the gap in r²SCAN+rVV10 is typically 20 to 40% too narrow, by our tests, and can be under half the real one."]}, "run_times": {"this_property": ["r²SCAN+rVV10 relaxation in a fixed cell, 7 runs (20 atoms, 90 k-points): from 16 s (3 steps) to 70 s (7 steps) on 16 vCPUs, summing to 4.0 min.", "r²SCAN+rVV10 single point with band energies, 3 runs (20 atoms, 48 k-points, bands at 36 k-points): 18 to 21 s each on 16 vCPUs (Intel Xeon), summing to 57 s.", "Together these used 79 vCPU-minutes."]}}